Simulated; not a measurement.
{"formula": "C10H8Cl2N8Zn", "space_group": "Cc", "property": "relaxed structure and formation energy", "method": {"name": "r²SCAN+rVV10", "program": "dft", "known_error": "On molecular and organic crystals with hydrogen in our tests, none with a Hubbard U, it put 14 formation energies 0.1 eV per atom below their measured enthalpies, and made volumes 5% too small, on average. Its competing phases and elements may have used any of our builds. Put on one zero, their energies agreed within 0.13 meV per atom in nine of ten, but about one magnetic run in fifty ended in another state."}, "notes": ["The hull is built from a list of measured and predicted phases of these elements, in the same method. Most of those were relaxed by a learned potential and then loosely by DFT, which in a few left the potential's cell as it was.", "The formation energy leaves out zero-point energy, which matters with so much hydrogen, and in our tests those of compounds rich in N–H bonds lay 0.06 to 0.19 eV per atom below their measured enthalpies.", "The cohesive energy is relative to free atoms, and not to free molecules.", "An organic compound can lie far above the hull and still keep, since its bonds change only over high barriers.", "The groups are judged by their atoms' distances, and leave out bonds to metals.", "A label such as C1 counts that element's sites, in the structure's order.", "The formation energy is relative to hcp Zn, graphite, N₂ molecules, H₂ molecules and Cl₂ molecules.", "Our list of phases has no other structure of this formula, so none was compared.", "In a crystal of molecules, the gap in r²SCAN+rVV10 was typically 35 to 45% narrower than by G₀W₀ in our tests."], "structure": {"cell": {"a": 6.625, "b": 11.775, "c": 16.873, "beta": 95.8}, "sites": [["Zn", "4a", 0.0011, 0.0668, 0.0007], ["C", "4a", 0.0315, 0.1617, 0.6763], ["C", "4a", 0.0918, 0.1109, 0.8306], ["C", "4a", 0.1209, 0.1512, 0.2095], ["C", "4a", 0.2318, 0.1711, 0.7895], ["C", "4a", 0.2442, 0.0868, 0.1657], ["C", "4a", 0.3459, 0.1544, 0.9145], ["C", "4a", 0.3626, 0.1305, 0.3182], ["C", "4a", 0.3999, -0.0097, 0.0823], ["C", "4a", 0.4152, 0.4242, 0.287], ["C", "4a", 0.4285, 0.0488, 0.2053], ["N", "4a", 0.0237, 0.4888, 0.1507], ["N", "4a", 0.168, 0.1018, 0.9096], ["N", "4a", 0.184, 0.172, 0.2861], ["N", "4a", 0.2068, 0.1981, 0.7129], ["N", "4a", 0.2301, 0.0481, 0.0881], ["N", "4a", 0.3917, 0.1959, 0.8441], ["N", "4a", 0.3884, 0.3977, 0.2093], ["N", "4a", 0.4922, 0.0685, 0.2812], ["H", "4a", 0.0183, 0.2543, 0.3324], ["H", "4a", 0.0012, 0.1804, 0.6132], ["H", "4a", 0.1667, 0.4484, 0.1626], ["H", "4a", 0.2966, 0.4728, 0.3117], ["H", "4a", 0.4052, 0.1504, 0.3805], ["H", "4a", 0.4478, 0.1649, 0.9682], ["H", "4a", 0.4393, 0.0525, 0.5294], ["H", "4a", 0.4759, 0.3132, 0.6854], ["Cl", "4a", 0.3076, 0.4137, 0.9775], ["Cl", "4a", 0.314, 0.2793, 0.519]], "relaxed_in": "r²SCAN+rVV10", "before_relaxation": {"source": "a measured one from the Crystallography Open Database", "space_group": "Cc", "cell": {"a": 6.591, "b": 12.222, "c": 17.254, "beta": 96.78}, "sites": [["Zn", "4a", 0, 0.0828, 0], ["C", "4a", 0.0335, 0.1555, 0.6783], ["C", "4a", 0.0913, 0.1204, 0.8308], ["C", "4a", 0.1241, 0.1519, 0.2077], ["C", "4a", 0.2304, 0.1765, 0.7911], ["C", "4a", 0.2458, 0.0919, 0.1654], ["C", "4a", 0.3407, 0.1706, 0.9152], ["C", "4a", 0.3641, 0.1227, 0.316], ["C", "4a", 0.399, 0.0017, 0.0815], ["C", "4a", 0.4185, 0.4197, 0.2882], ["C", "4a", 0.427, 0.0505, 0.2038], ["N", "4a", 0.0223, 0.4949, 0.1503], ["N", "4a", 0.1638, 0.1178, 0.9104], ["N", "4a", 0.1846, 0.1666, 0.2848], ["N", "4a", 0.2073, 0.1962, 0.714], ["N", "4a", 0.2309, 0.0599, 0.087], ["N", "4a", 0.3874, 0.2064, 0.8454], ["N", "4a", 0.3913, 0.3998, 0.2106], ["N", "4a", 0.4913, 0.0637, 0.2805], ["H", "4a", 0.0059, 0.2549, 0.3374], ["H", "4a", 0.0071, 0.1673, 0.6249], ["H", "4a", 0.1489, 0.4584, 0.1607], ["H", "4a", 0.3195, 0.4604, 0.3139], ["H", "4a", 0.4014, 0.1361, 0.3713], ["H", "4a", 0.4245, 0.1822, 0.9642], ["H", "4a", 0.4286, 0.0316, 0.5359], ["H", "4a", 0.4987, 0.3173, 0.6852], ["Cl", "4a", 0.3117, 0.433, 0.9764], ["Cl", "4a", 0.3184, 0.2684, 0.5205]]}}, "values": {"formation_energy_eV_per_atom": -0.167, "energy_above_hull_meV_per_atom": 172, "cohesive_energy_eV_per_atom": 4.94, "band_gap_eV": 3.55, "gap_is_direct": false, "least_direct_gap_eV": 3.65, "density_g_per_cm3": 1.91, "volume_Å3_per_atom": 11.29, "magnetic_order": "none", "covalent_groups_of_non_metals_per_formula_unit": {"C5H4N4": 2}, "dimensions_of_bonding": 0, "is_polar": true, "nearest_neighbours_Å": {"N–H": 1.06, "C–H": 1.08, "C–N": 1.33, "Zn–N": 2.02, "Zn–Cl": 2.22}, "neighbours": {"Zn": "2 N at 2.02 Å and 2 Cl at 2.22 and 2.23 Å [ZnN₂Cl₂ tetrahedron, angles 99 to 115°]", "C1, C6, C7 and C8": "1 H at 1.08 to 1.09 Å and 2 N at 1.33 to 1.35 Å (N–C–N 113 to 127°)", "C2 and C5": "1 N at 1.38 Å and 2 C at 1.38 to 1.41 Å", "C3 and C9": "1 H at 1.09 Å, 1 N at 1.34 Å and 1 C at 1.38 Å (N–C–C 118°)", "C4 and C10": "2 N at 1.33 to 1.37 Å and 1 C at 1.40 to 1.41 Å", "N1 and N6": "1 H at 1.06 Å and 2 C at 1.35 to 1.37 Å (C–N–C 107°)", "N2 and N5": "2 C at 1.33 to 1.38 Å (105° apart) and 1 Zn at 2.02 Å", "N3, N4, N7 and N8": "2 C at 1.33 to 1.34 Å (113 to 120° apart)", "H1 and H3": "1 N at 1.06 Å, facing 1 N at 1.70 to 1.71 Å (N–H···N 163°)", "H2, H4, H5, H6, H7 and H8": "1 C at 1.08 to 1.09 Å", "Cl1 and Cl2": "1 Zn at 2.22 to 2.23 Å"}, "lowest_mixture_of_other_formulas": [{"formula": "Zn(NH3)2Cl2", "space_group": "Ima2", "share_of_atoms": 0.379, "formation_energy_eV_per_atom": -0.771, "structure_is_by_analogy": true}, {"formula": "C", "share_of_atoms": 0.31}, {"formula": "C3H6N6", "space_group": "P2_1/c", "share_of_atoms": 0.172, "formation_energy_eV_per_atom": -0.23}, {"formula": "N2", "space_group": "P4_2/mnm", "share_of_atoms": 0.138, "formation_energy_eV_per_atom": -0.047, "structure_is_from": "the Materials Project"}], "energy_above_that_mixture_meV_per_atom": 172}, "measured": ["Measured at 293 K: a = 6.591 Å, b = 12.222 Å, c = 17.254 Å and β = 96.78° (Laity and Taylor, Acta Crystallographica C, 1995; COD 2003889). The relaxed volume is 5.1% smaller. In the measured cell, the relaxed fractional coordinates put every atom but H within 0.24 Å of its measured place, and every H within 0.30 Å. A measured place of H is often rough, above all where it was found with X-rays, which hardly see H and put it too near the atom that it is bonded to."], "notes_on_the_results": {"notes": ["DFT reaches this structure both by itself and after a learned potential has taken the relaxation's first steps. No distortion of lower symmetry was looked for, except any that an order of spins or orbitals brings, so the crystal may be unstable against one.", "Its volume ends 5% smaller than in the measured structure from which it began. The calculation leaves out thermal and zero-point expansion.", "The strongest bonds, judged by their lengths, form separate ZnC₁₀N₈H₈Cl₂ groups, and the shortest contact between those is N–H at 1.70 Å. Between atoms other than H it is N–N at 2.74 Å.", "No moments survive from a start with parallel spins.", "The band gap is indirect, from Γ to a point near k = (0.26, 1, −0.04). The least direct gap lies at a point near k = (0.53, 0.17, 0.17). Here k is in the reciprocal axes of the conventional cell."]}, "run_times": {"relaxation_and_ground_state": ["The learned potential PET-MAD, first guess at the structure, which DFT may not use (58 atoms): 30 s on 4 vCPUs (AMD EPYC).", "r²SCAN+rVV10 single point, 2 runs (58 atoms, 16 k-points, spin-polarised): 36 to 39 s each on 16 vCPUs (Intel Xeon).", "r²SCAN+rVV10 relaxation, 5 runs (58 atoms): from 23 s (16 k-points, 2 steps) to 74 s (75 k-points, 2 steps) on 16 vCPUs (Intel Xeon), summing to 3.8 min.", "r²SCAN+rVV10 single point with band energies, 2 runs (58 atoms, 16 k-points): 20 s (bands at 36 k-points) and 51 s (bands at 37 k-points) on 16 vCPUs.", "Together these used 1.7 vCPU-hours."]}}